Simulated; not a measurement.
{"formula": "TlErTe2", "space_group": "R-3m", "property": "large polarons", "method": {"name": "r²SCAN+rVV10, by Fröhlich's model and Feynman's solution of it, from the band masses, the Born charges and the vibrations at Γ, with the response to a field in r²SCAN", "program": "our DFT code", "known_error": "In our tests on six simple semiconductors and halides, the electrons' coupling lay within 20% of the value that follows from measurements in five (listed by Devreese, arXiv:cond-mat/0004497) and was half of it in CuCl (whose measured phonon we took from memory), and holes, edges of d or f bands and compounds of Pb, Bi or Po weren't tested; none of those tests used our PAW files with 4f in the core."}, "notes": ["Spin–orbit coupling is left out. Where an edge is made of the levels of Tl or Te, other than s levels, it can change that carrier's mass severalfold, and the other values change with the mass.", "With 4f held in the core, the band edges are those of the other electrons, and the real crystal may have a 4f level between them.", "Masses are in electron masses, at the polar phonons' energy from each band edge, and α is the Fröhlich coupling. The model leaves out short-range forces, which can trap a carrier whatever its α.", "Here k is in the reciprocal vectors of the cell that is given.", "The remaining notes are on the crystal's structure and ground state.", "Er is calculated as trivalent, with its 4f electrons held in the core, so their moment and levels are left out. Its PAW file is pslibrary's, regenerated with an added f projector that was set by agreement with VASP.", "Without spin–orbit coupling, a narrow gap in r²SCAN+rVV10 of a compound of Sb, Te, Hg or Tl can be too wide as well as too narrow.", "With spin–orbit coupling a gap in r²SCAN+rVV10 is usually too narrow, so it needn't be nearer the real one than the gap without.", "The ground state's values with spin–orbit coupling are our DFT code's without it, plus the changes that VASP finds in r²SCAN, since our DFT code can't add it with our PAW files that hold 4f electrons in the core."], "caution": "Some of these results are doubtful; see the notes after them.", "values": {"electron_frohlich_coupling": 1.5, "electron_polaron_binding_meV": 24, "electron_polaron_mass_m_e": 0.7, "hole_frohlich_coupling": 0.846, "hole_polaron_binding_meV": 13, "hole_polaron_mass_m_e": 0.24, "mean_longitudinal_polar_phonon_meV": 16}, "structure": {"cell": {"a": 4.369, "c": 24.278}, "sites": [["Tl", "3a", 0, 0, 0], ["Er", "3b", 0, 0, 0.5], ["Te", "6c", 0, 0, 0.2377]], "relaxed_in": "r²SCAN+rVV10", "starting_structure": "a calculated one from the Materials Project"}, "ground_state": {"method": "r²SCAN+rVV10", "program": "our DFT code", "energy_above_hull_meV_per_atom": 0, "magnetic_order_without_4f_moments": "none"}, "notes_on_the_results": {"notes": ["ε∞ is 8.97 and ε₀ is 20.3, and 1/ε∞ − 1/ε₀, as a mean over directions, is 0.0622. The longitudinal polar modes that screen most lie between 9 and 20 meV.", "Electrons, at a point near k = (0, 0.45, 1.42): the conductivity mass is 0.47, and α uses ⟨√m⟩² = 0.64. Summed over the polar modes, α is 1.50, and with a mean phonon of 16 meV the length √(ħ/2mω) is 19.6 Å. The polaron is bound by 23.6 meV, and its mass is 0.70. With the band's anisotropy, the coupling is taken to add to the polaron's mass as α = 2.03 would in a round band. By direction and band, the masses run from about 0.20 to 1.9 or more, so one mass stands for them only roughly.", "Holes, at the zone-boundary point k = (0, 0, 1.5): the conductivity mass is 0.20, and α uses ⟨√m⟩² = 0.21. Summed over the polar modes, α is 0.85, and with a mean phonon of 16 meV the length √(ħ/2mω) is 34.2 Å. The polaron is bound by 13.4 meV, and its mass is 0.24.", "With so narrow a calculated gap, ε∞ and a light band's mass can be far off, and the polarons' values with them.", "The remaining notes are on the crystal's structure and ground state.", "The ground state's band edges weren't searched for again with spin–orbit coupling, so its gap with that may be too wide."]}, "run_times": {"this_property": ["Our DFT code, r²SCAN+rVV10 finite-difference Γ-point phonons with their ground state (4 atoms, 108 k-points): 45 s on 16 vCPUs (Intel Xeon).", "Our DFT code, r²SCAN DFPT permittivity and Born charges with their ground state (4 atoms, 108 k-points, 864-point k-mesh for the field's response in a reduced basis, 1,176-point k-mesh for the sum of the electric susceptibility): 4.0 min on 4 vCPUs (AMD EPYC).", "Our DFT code, r²SCAN+rVV10 single point with band energies, 3 runs (4 atoms, 196 k-points): from 13 s (bands at 1 k-point) to 23 s (bands at 197 k-points) on 4 vCPUs (Intel Xeon), summing to 53 s.", "Together these used 32 vCPU-minutes."]}}